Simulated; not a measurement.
{"material": "amorphous Sb₁₅Se₈₅", "nominal_atomic_percent": {"Sb": 15.0, "Se": 85.0}, "how_its_cells_were_made": "A learned potential (a NEP) cooled 6 melts of about 100 atoms (starting temperature 1200 K) at 0.7 K/ps, under 0.3 GPa, and another, PET-MAD, annealed them. VASP, in r²SCAN+rVV10 without spin, then relaxed each glass's atoms and volume at 0 K. The melts were cooled under a load, which was chosen to bring six trial glasses near their measured densities. So fast a quench leaves more disorder than a real glass has, and the composition may really crystallise or unmix.", "cell": "Number 3 of 6. One cell's values scatter about the glass's.", "atoms_in_the_cell": {"Sb": 16, "Se": 88}, "structure": {"method": "A learned potential's quench, last relaxed in r²SCAN+rVV10 by our DFT code.", "cubic_cell_side_angstrom": 14.843, "positions_angstrom": {"Sb": [[6.8, 7.23, 0.15], [4.11, 4.69, 7.68], [12.6, 6.82, 10.22], [13.04, 8.78, 1.67], [6.45, 11.39, 13.03], [12.33, 4.56, 13.23], [8.76, 9.75, 3.27], [13.56, 1.55, 6.5], [5.78, 14.41, 10.26], [9.13, 13.76, 12.38], [6.44, 9.97, 6.07], [4.46, 10.79, 9.79], [12.31, 11.62, 11.57], [12.83, 0.89, 12.65], [10.06, 8.43, 12.32], [9.03, 1.42, 9.37]], "Se": [[12.52, 5.52, 6.42], [10.04, 7.58, 3.91], [0.05, 10.48, 2.31], [2.18, 9.49, 9.51], [9.28, 2.52, 1.99], [13.91, 9.93, 8.13], [4.8, 1.25, 6.43], [13.59, 11.87, 13.95], [7.58, 3.65, 9.16], [7.37, 12.05, 10.69], [12.41, 14.13, 1.93], [12.75, 2.78, 3.34], [8.07, 12.83, 1.18], [4.53, 1.54, 0.96], [2.08, 9.32, 5.29], [2.18, 0.3, 3.36], [3.98, 11.01, 12.34], [0.76, 2.1, 11.65], [4.41, 3.4, 11.76], [1.83, 12.92, 2.75], [14.7, 6.4, 6.06], [14.74, 12.45, 10.77], [6.8, 6.71, 7.13], [11.8, 12.19, 0.65], [13.69, 2.63, 14.41], [9.28, 8.74, 9.76], [2.6, 2.86, 0.79], [0.63, 14.47, 14.57], [1.61, 2.9, 5.27], [10.25, 10.71, 9.02], [7.02, 7.94, 12.45], [9.69, 3.57, 6.27], [3.17, 12.49, 0.85], [4.77, 5.53, 10.86], [4.15, 1.99, 9.89], [11.69, 9.94, 7.31], [1.97, 0.4, 12.91], [1.75, 4.68, 8.78], [14.18, 4.58, 3.25], [7.48, 3.52, 5.46], [11.5, 2.78, 11.51], [5.48, 13.78, 13.59], [1.9, 7.49, 12.72], [5.16, 5.25, 0.1], [12.18, 8.57, 4.13], [9.69, 2.48, 14.5], [13.8, 0.5, 8.88], [0.03, 10.29, 4.68], [11.18, 0.49, 6.14], [2.51, 0.93, 6.48], [0.36, 7.36, 1.7], [7.96, 1.19, 11.72], [5.74, 2.25, 2.85], [3.02, 11.08, 6.56], [3.47, 6.7, 1.0], [1.19, 1.27, 9.5], [14.66, 5.19, 0.95], [10.73, 0.36, 14.35], [9.9, 10.84, 13.26], [5.57, 0.43, 4.36], [0.92, 1.42, 1.64], [4.9, 11.99, 5.42], [3.71, 13.16, 9.09], [10.14, 7.66, 0.06], [8.73, 11.04, 5.54], [7.23, 14.72, 0.07], [9.4, 4.83, 8.26], [10.75, 4.04, 2.88], [7.39, 14.68, 8.17], [12.0, 13.17, 5.59], [10.37, 5.87, 11.33], [7.1, 5.79, 4.95], [13.56, 13.52, 3.89], [4.75, 10.96, 1.65], [4.5, 7.26, 7.31], [11.06, 13.97, 10.69], [12.86, 3.66, 7.82], [6.44, 8.69, 3.76], [14.23, 5.3, 11.52], [1.08, 9.36, 11.61], [0.83, 6.77, 8.14], [7.12, 5.91, 11.12], [3.49, 8.45, 14.32], [12.67, 8.64, 12.1], [3.37, 4.37, 5.11], [8.88, 5.71, 0.1], [14.15, 12.3, 8.49], [6.38, 12.32, 2.72]]}}, "density": {"method": "The volume that VASP's r²SCAN+rVV10 gave after the learned potential's quench.", "known_error": "It was about 4% under the measured density in 32 chalcogenide glasses and films.", "g_per_cm3": 4.52}, "thermal_conductivity": {"method": "Calculated by the harmonic theory of Allen and Feldman, in r²SCAN+rVV10 without spin, by our plane-wave PAW DFT code. That relaxed the cell's atoms again at its volume, to 0.003 eV/Å, and found its force constants by perturbation theory, at 300 eV and Γ. They were interpolated to 4×4×4 wavevectors. The long-ranged forces of the Born charges are left out in this cell, where the filled and empty levels at that k-point, which may be a defect's, lie within 0.5 eV, and the levels there are smeared by 0.05 eV. A mode's diffusivity sums its couplings to the others by the heat flux, and we gave that sum's delta function a Gaussian's standard deviation of 0.32 meV, which is four spacings of the lower half of the modes. The modes have Bose–Einstein statistics, and the structure is frozen at every temperature. Anharmonicity, the long free paths of sound waves, any electrons' heat and a film's interfaces are left out.", "known_error": "It usually reads low, and it failed its check on changes. For about 35 chalcogenide glasses and films at room temperature, it gave a median of about 0.75 of the measured value, and 0.6 to 1.15 for eight in ten. Most bulk selenides read about 0.7, as did Ge₂Sb₂Te₅, the best-measured film, while one laboratory's films and two Te-rich glasses mostly read high. It followed the changes among bulk Ge–Ga–Se glasses, but among like tellurides it did worse than assuming none. Other temperatures are unchecked, and many such glasses soften or crystallise below 600 K.", "cautions": ["Some of these results are doubtful; see the notes after them."], "at_300_k_w_per_m_k": 0.132, "along_x_y_and_z_at_300_k_w_per_m_k": [0.139, 0.146, 0.112], "by_temperature_w_per_m_k": {"100 K": 0.123, "150 K": 0.128, "200 K": 0.131, "250 K": 0.132, "300 K": 0.132, "400 K": 0.133, "500 K": 0.133, "600 K": 0.133}, "notes_on_the_results": {"cautions": ["In this cell, some interpolated modes away from Γ are imaginary, and are left out."]}}, "run_times": ["r²SCAN+rVV10 relaxation, perturbation theory and Allen–Feldman sums in our DFT code (104 atoms): 2,928 s on 16 vCPUs (AMD EPYC)."]}